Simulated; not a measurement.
{"molecule": "Nb(OH)2", "what": "How dihydroxoniobium ionises, takes up an electron and breaks into ions, in the gas", "formula": "H2NbO2", "ligands": {"OH": "hydroxo"}, "about": "Each species is calculated as one molecule in vacuum, in its lowest form found. Molecules are chosen to fill series, and some have never been made.", "series": ["The ions of M(OH)2, in the gas", "The ions of NbX2, in the gas", "The ions of Nb(OH)ₙ, in the gas", "Ions by the loss of OH from M(OH)2, in the gas", "Ions by the loss of X from NbX2, in the gas", "Ions by the loss of OH from Nb(OH)ₙ, in the gas"], "method": {"program": "PySCF 2.15.1, with density fitting. Our own code converges most of its orbitals, by direct minimisation, moves the atoms, and does some of its sums in a faster order.", "structures": "Relaxed in ωB97X-D3(BJ) and def2-TZVP (def2-SVP on C and H past 12 atoms), with core potentials beyond Kr, and with diffuse s and p functions for an anion. Differences of its forces gave the harmonic vibrations. Hirshfeld's charges and spins rest on spherical, spin-restricted Hartree–Fock atoms in their ground configurations, with fractional fillings.", "search": "A neutral's shapes, conformers and spins were searched with the learned potential OrbMol-v2, and then with DFT. Each ion was relaxed in its likely spins, first in def2-SVP, from the neutral's structure, from forms that the potential proposed and, with up to 8 atoms, from stretched and bent ones. It's the lowest form that any start reached, even if its bonds changed. Other isomers weren't searched for, and may lie lower.", "energies": "Differences of single points on those structures, with all electrons and scalar relativity (X2C), in x2c-TZVPPall with diffuse s, p and d functions (on H, x2c-TZVPall with a diffuse s). Each electronic state is the lowest found in ωB97X-D3(BJ), and the other methods start from it. Open shells are unrestricted, and so is a singlet where that was found to lower it. The main method is ωB97M-V, whose VV10 term is added after convergence, and B2GP-PLYP is a double hybrid. Each species has the spin that is lowest in ωB97M-V, unless all three other functionals put another lower. PBE0, and r²SCAN more so, tend to spread a hole or an extra electron too widely, which makes such ions too stable. An anion counts only if it holds its electron, in ωB97M-V and at its own structure, since the energy of one that doesn't depends on the basis.", "CCSD(T)": "On BHandHLYP's determinant of the same state, in x2c-QZVPPall with diffuse s to f functions (on H, x2c-TZVPPall with diffuse s and p). The empty orbitals are cut to the natural ones with fillings over about 10⁻⁴, and MP2 adds the rest. The valence is correlated, with the outer core of groups 1 to 12 and the filled d shell of groups 13 and 14. It isn't extrapolated to a complete basis.", "shared_terms": "Every method's value includes the same spin–orbit shift, from two-component X2C with Boettger's screening, in a split-valence basis, with 30% exact and 70% non-collinear Slater exchange, whose spin part is scaled where a transition metal's spin would otherwise change. In tests that scaling itself lowered a state by up to 0.14 eV (2% of an ionisation energy), and which states had it isn't recorded. The shift can also miss much of a degenerate level's lowering, which matters most in small radicals of heavy metals. Adiabatic values and thresholds are for 0 K, with the same unscaled zero-point energies. Vertical ones have none. An affinity is positive where the anion lies below the neutral.", "neutrals_whose_search_was_refined_in_PBE0-D3(BJ)_in_dft": ["OH"]}, "checks_against_measurements": ["On 24 measured vertical ionisation energies of transition metals' compounds (d⁰ and d¹⁰ halides and oxides, metallocenes and two carbonyls), ωB97M-V is off by a mean of 0.22 eV (2.3%), which passes the limit of 5% that was set beforehand, as do its trends. It had no case like this one, so this counts as unchecked.", "On 23 measured adiabatic ionisation energies of transition metals' compounds (small oxides, carbonyls, Cp compounds and three monofluorides), ωB97M-V is off by a mean of 0.22 eV (2.9%), which passes the limit of 5% that was set beforehand, as do its trends. It had no case like this one, so this counts as unchecked.", "On 36 measured adiabatic electron affinities of transition metals' compounds (mostly oxides and carbonyls, with only two halides), ωB97M-V is off by a mean of 0.20 eV (9.8%), which passes the limit of 12% that was set beforehand, as do its trends. It had no case like this one, so this counts as unchecked.", "On 14 measured vertical detachment energies (two thirds of them of metal halides' closed-shell anions), ωB97M-V is off by a mean of 0.13 eV (2.7%), but that is too few to judge. It gave no value for 1 more. Its mean signed error is -2.0%, and its largest is 0.22 eV. Its differences between related molecules are 17% off, and 5 of the 5 that are clearly not zero have the right sign. The other methods' mean errors are PBE0-D3(BJ) 11.1% on 14, r²SCAN-D4 15.0% on 14, B2GP-PLYP-D3(BJ) 5.4% on 14, CCSD(T) 1.2% on 14.", "On 16 measured thresholds of dissociative ionisation (of halomethanes, three hydrides and three carbonyls), ωB97M-V is off by a mean of 0.25 eV (2.1%), which passes the limit of 3% that was set beforehand, as do its trends. It had no case like this one, so this counts as unchecked.", "Vertical affinities and the other thresholds have no check of their own."], "check_of_the_search": "120 of these molecules, of up to 25 atoms, were drawn at random and calculated again from other starts, with twice the search. Of 63 main-group ones, 59 kept their ionisation energies and adiabatic affinity within 0.05 eV (about 0.5% of an ionisation energy), and in 1 a value changed by over 0.2 eV or only one search found the ion. Of 57 with a transition metal, 54 kept their ionisation energies and adiabatic affinity within 0.05 eV (about 0.5% of an ionisation energy), and in none a value changed by over 0.2 eV or only one search found the ion.", "check_in_a_second_code": "Psi4 1.11 repeated ωB97M-V's single points for 56 small molecules drawn at random, from its own first guess and with no search for the electronic state. Of 99 adiabatic ionisation energies and affinities, 88 agree within 0.02 eV (about 0.2% of an ionisation energy, or 1% of an affinity), and 9 differ by over 0.1 eV. In 8 of those Psi4's total energies are the higher, as they would be if it stopped in a higher state. The median difference is 0.3 meV. ", "doubts": ["Some of these results are doubtful; see the notes after them."], "ionisation": {"vertical_ionisation_energy": {"eV": {"ωB97M-V": 6.97, "PBE0-D3(BJ)": 7.18, "r²SCAN-D4": 7.39, "B2GP-PLYP-D3(BJ)": 7.11, "CCSD(T)": 7.22}, "agreement": "They agree on its sign, and span 0.42 eV (6% of ωB97M-V's).", "of_which_eV": {"spin–orbit": 0.0}}, "adiabatic_ionisation_energy": {"eV": {"ωB97M-V": 6.91, "PBE0-D3(BJ)": 7.1, "r²SCAN-D4": 7.34, "B2GP-PLYP-D3(BJ)": 7.05, "CCSD(T)": 7.17}, "agreement": "They agree on its sign, and span 0.43 eV (6% of ωB97M-V's).", "of_which_eV": {"zero-point": 0.02, "spin–orbit": 0.0}}, "the_ion's_relaxation_from_the_neutral's_structure_in_ωB97M-V_eV": -0.08, "the_orbital_that_is_emptied_in_ωB97M-V": {"percent_on": {"Nb 5s": 56, "Nb 4d": 38}, "rms_radius_Å": 1.8, "without_that_electron_it_is_a": "triplet"}}, "attachment": {"vertical_electron_affinity": {"eV": {"ωB97M-V": 0.45, "PBE0-D3(BJ)": 0.23, "r²SCAN-D4": 0.16, "B2GP-PLYP-D3(BJ)": 0.29, "CCSD(T)": 0.45}, "agreement": "They agree on its sign, and span 0.29 eV (64% of ωB97M-V's).", "of_which_eV": {"spin–orbit": 0.0}}, "adiabatic_electron_affinity": {"eV": {"ωB97M-V": 0.51, "PBE0-D3(BJ)": 0.26, "r²SCAN-D4": 0.2, "B2GP-PLYP-D3(BJ)": 0.34, "CCSD(T)": 0.49}, "agreement": "They agree on its sign, and span 0.31 eV (61% of ωB97M-V's).", "of_which_eV": {"zero-point": 0.05, "spin–orbit": 0.0}}, "anion's_vertical_detachment_energy": {"eV": {"ωB97M-V": 0.48, "PBE0-D3(BJ)": 0.25, "r²SCAN-D4": 0.18, "B2GP-PLYP-D3(BJ)": 0.32, "CCSD(T)": 0.48}, "agreement": "They agree on its sign, and span 0.30 eV (62% of ωB97M-V's).", "of_which_eV": {"spin–orbit": 0.0}}, "the_ion's_relaxation_from_the_neutral's_structure_in_ωB97M-V_eV": -0.01, "the_extra_electron's_orbital_in_the_relaxed_anion_in_ωB97M-V": {"percent_on": {"Nb 5s": 75, "Nb 4d": 21, "beyond the free atoms' filled and partly filled shells": 5}, "rms_radius_Å": 2.8, "without_that_electron_it_is_a": "quartet"}}, "breaking": {"a_threshold_is": "The least energy that an electron has to bring, for two parts at rest in their lowest forms. An ion can appear later than that, since no barrier or rate of breaking is calculated, and attachment happens only at the molecule's resonances, which aren't calculated either. A negative threshold means that the step gives out energy. To break a bond into neutrals or an ion pair, an electron usually has to excite the molecule first, which can take several eV more than the energy given. Only the breaks that are listed were calculated, and another, such as one within a ligand or the loss of H2 or HX, may need less.", "breaks": [{"parts": [{"species": "Nb(OH)", "name": "hydroxoniobium", "spins": {"Nb(OH)": "quintet", "Nb(OH)⁺": "quartet", "Nb(OH)⁻": "quartet"}, "in_ωB97M-V_eV": {"adiabatic ionisation energy": 6.47, "adiabatic electron affinity": 0.74}}, {"species": "OH", "name": "hydroxyl radical", "spins": {"OH": "doublet", "OH⁺": "triplet", "OH⁻": "singlet"}, "in_ωB97M-V_eV": {"adiabatic ionisation energy": 12.98, "adiabatic electron affinity": 1.7}}], "thresholds": [{"bond dissociation energy at 0 K": "Nb(OH)2 → Nb(OH) + OH", "eV": {"ωB97M-V": 5.51, "PBE0-D3(BJ)": 5.37, "r²SCAN-D4": 5.38, "B2GP-PLYP-D3(BJ)": 5.67, "CCSD(T)": 5.69}, "agreement": "They agree on its sign, and span 0.32 eV (6% of ωB97M-V's).", "of_which_eV": {"zero-point": -0.15, "spin–orbit": 0.0}}, {"dissociative ionisation": "e⁻ + Nb(OH)2 → Nb(OH)⁺ + OH + 2 e⁻", "eV": {"ωB97M-V": 11.98, "PBE0-D3(BJ)": 11.97, "r²SCAN-D4": 12.03, "B2GP-PLYP-D3(BJ)": 12.1, "CCSD(T)": 12.16}, "agreement": "They agree on its sign, and span 0.19 eV (2% of ωB97M-V's).", "of_which_eV": {"zero-point": -0.13, "spin–orbit": 0.0}, "dissociation_energy_of_Nb(OH)2⁺_into_these_in_ωB97M-V_eV": 5.08}, {"dissociative ionisation": "e⁻ + Nb(OH)2 → Nb(OH) + OH⁺ + 2 e⁻", "eV": {"ωB97M-V": 18.49, "PBE0-D3(BJ)": 18.32, "r²SCAN-D4": 18.37, "B2GP-PLYP-D3(BJ)": 18.6, "CCSD(T)": 18.61}, "agreement": "They agree on its sign, and span 0.29 eV (2% of ωB97M-V's).", "of_which_eV": {"zero-point": -0.19, "spin–orbit": 0.0}, "dissociation_energy_of_Nb(OH)2⁺_into_these_in_ωB97M-V_eV": 11.58}, {"dissociative attachment": "e⁻ + Nb(OH)2 → Nb(OH)⁻ + OH", "eV": {"ωB97M-V": 4.77, "PBE0-D3(BJ)": 4.82, "r²SCAN-D4": 4.86, "B2GP-PLYP-D3(BJ)": 5.0, "CCSD(T)": 4.81}, "agreement": "They agree on its sign, and span 0.23 eV (5% of ωB97M-V's).", "of_which_eV": {"zero-point": -0.16, "spin–orbit": 0.0}, "dissociation_energy_of_Nb(OH)2⁻_into_these_in_ωB97M-V_eV": 5.28}, {"dissociative attachment": "e⁻ + Nb(OH)2 → Nb(OH) + OH⁻", "eV": {"ωB97M-V": 3.81, "PBE0-D3(BJ)": 3.79, "r²SCAN-D4": 3.77, "B2GP-PLYP-D3(BJ)": 3.93, "CCSD(T)": 3.91}, "agreement": "They agree on its sign, and span 0.16 eV (4% of ωB97M-V's).", "of_which_eV": {"zero-point": -0.15, "spin–orbit": 0.0}, "dissociation_energy_of_Nb(OH)2⁻_into_these_in_ωB97M-V_eV": 4.32}, {"ion pair": "e⁻ + Nb(OH)2 → Nb(OH)⁺ + OH⁻ + e⁻", "eV": {"ωB97M-V": 10.28, "PBE0-D3(BJ)": 10.39, "r²SCAN-D4": 10.42, "B2GP-PLYP-D3(BJ)": 10.36, "CCSD(T)": 10.39}, "agreement": "They agree on its sign, and span 0.14 eV (1% of ωB97M-V's).", "of_which_eV": {"zero-point": -0.13, "spin–orbit": 0.0}}]}], "notes": ["In ωB97M-V the lowest dissociative ionisation here is e⁻ + Nb(OH)2 → Nb(OH)⁺ + OH + 2 e⁻, at 11.98 eV. It's the lowest in the other methods too.", "In ωB97M-V the lowest dissociative attachment here is e⁻ + Nb(OH)2 → Nb(OH) + OH⁻, at 3.81 eV. It's the lowest in the other methods too."]}, "structures": [{"species": "Nb(OH)2", "spin": "quartet", "⟨S²⟩_in_ωB97M-V": 3.76, "spins_relaxed": ["doublet", "quartet"], "electronic_energies_of_other_low_spins_over_this_one_eV": {"doublet": {"ωB97M-V": 0.48, "PBE0-D3(BJ)": 0.58, "r²SCAN-D4": 0.47, "B2GP-PLYP-D3(BJ)": 0.53, "note": "This is a mixture of spins (⟨S²⟩ is 1.64 in ωB97M-V), so the pure doublet's gap may differ much."}}, "starts_relaxed": {"by the learned potential": 66, "by DFT": 10}, "in_ωB97X-D3(BJ)": {"parts": [{"part": "Nb", "count": 1, "Hirshfeld_charge_e": 0.46, "Hirshfeld_spin": 2.96}, {"part": "OH", "count": 2, "distances_Å": {"Nb–O": 1.896}, "Hirshfeld_charge_e": -0.23, "Hirshfeld_spin": 0.02}], "angles_degrees": {"O–Nb–O": [179]}, "zero_point_energy_eV": 0.7, "harmonic_wavenumbers_cm⁻¹": "43 44 429 432 455 457 705 712 4006 4009", "atoms_Å": "Nb 0.000 0.000 0.000; O -1.267 -1.187 -0.763; H -1.904 -1.792 -1.130; O 1.266 1.168 0.792; H 1.904 1.743 1.205"}}, {"species": "Nb(OH)2⁺", "spin": "triplet", "⟨S²⟩_in_ωB97M-V": 2.01, "spins_relaxed": ["singlet", "triplet"], "electronic_energies_of_other_low_spins_over_this_one_eV": {"singlet": {"ωB97M-V": 0.34, "PBE0-D3(BJ)": 0.28, "r²SCAN-D4": 0.07, "B2GP-PLYP-D3(BJ)": 0.24, "note": "This is a mixture of spins (⟨S²⟩ is 1.00 in ωB97M-V), so the pure singlet's gap may differ much. It's probably about twice as large."}}, "starts_relaxed": {"by the learned potential": 44, "by DFT": 8}, "in_ωB97X-D3(BJ)": {"parts": [{"part": "Nb", "count": 1, "Hirshfeld_charge_e": 1.2, "Hirshfeld_spin": 2.01}, {"part": "OH", "count": 2, "distances_Å": {"Nb–O": 1.85}, "Hirshfeld_charge_e": -0.1, "Hirshfeld_spin": -0.01}], "angles_degrees": {"O–Nb–O": [179]}, "zero_point_energy_eV": 0.72, "harmonic_wavenumbers_cm⁻¹": "13i 505 520 588 591 808 809 3888 3898", "atoms_Å": "Nb 0.000 0.000 0.000; O -1.241 -1.150 -0.747; H -1.889 -1.752 -1.124; O 1.232 1.133 0.788; H 1.871 1.715 1.210"}}, {"species": "Nb(OH)2⁻", "spin": "triplet", "⟨S²⟩_in_ωB97M-V": 2.07, "spins_relaxed": ["singlet", "triplet", "quintet"], "electronic_energies_of_other_low_spins_over_this_one_eV": {"singlet": {"ωB97M-V": 0.39, "PBE0-D3(BJ)": 0.28, "r²SCAN-D4": 0.1, "B2GP-PLYP-D3(BJ)": 0.19, "note": "This is a mixture of spins (⟨S²⟩ is 1.00 in ωB97M-V), so the pure singlet's gap may differ much. It's probably about twice as large."}}, "starts_relaxed": {"by the learned potential": 60, "by DFT": 12}, "in_ωB97X-D3(BJ)": {"parts": [{"part": "Nb", "count": 1, "Hirshfeld_charge_e": -0.35, "Hirshfeld_spin": 2.0}, {"part": "OH", "count": 2, "distances_Å": {"Nb–O": 1.921}, "Hirshfeld_charge_e": -0.32, "Hirshfeld_spin": 0.0}], "angles_degrees": {"O–Nb–O": [179]}, "zero_point_energy_eV": 0.655, "harmonic_wavenumbers_cm⁻¹": "19 251 272 306 316 641 642 4059 4059", "atoms_Å": "Nb 0.000 0.000 0.000; O -1.543 -0.940 -0.653; H -2.298 -1.390 -1.012; O 1.543 0.955 0.630; H 2.298 1.446 0.930"}}], "notes_on_the_results": {"doubts": ["In the reference determinant of CCSD(T), Nb(OH)2⁻ is a mixture of spins (⟨S²⟩ is 2.23, against 2.00 for a pure triplet), which makes CCSD(T) and B2GP-PLYP-D3(BJ) less sure.", "In the reference determinant of CCSD(T), Nb(OH)2⁻ at the neutral's structure is a mixture of spins (⟨S²⟩ is 2.25, against 2.00 for a pure triplet), which makes CCSD(T) and B2GP-PLYP-D3(BJ) less sure."]}, "run_times": ["search over shapes, conformers and spins, with the learned potential OrbMol-v2, 2 runs (3 to 5 atoms): 10 to 36 s each on 4 vCPUs (AMD EPYC).", "ωB97X-D3(BJ) relaxations of a neutral species, with its vibrations, and its single points in four functionals and with spin–orbit coupling, and its ions at that structure, its Hartree–Fock orbitals and its dipole in small fields, in PySCF, 3 runs (2 to 5 atoms): 21 to 389 s each on 4 vCPUs (AMD EPYC).", "CCSD(T) in a quadruple-zeta basis, in PySCF, 6 runs (5 atoms): 127 to 397 s each on 8 vCPUs (AMD EPYC, Intel Xeon).", "search over the ions' shapes, conformers and spins, with the learned potential OrbMol-v2, 2 runs (3 to 5 atoms): 22 to 41 s each on 4 vCPUs (AMD EPYC, Intel Xeon).", "ωB97X-D3(BJ) relaxations of a cation, with its vibrations, and its single points in four functionals and with spin–orbit coupling, in PySCF, 3 runs (2 to 5 atoms): 16 to 377 s each on 4 vCPUs (AMD EPYC).", "ωB97X-D3(BJ) relaxations of an anion, with its vibrations, and its single points in four functionals and with spin–orbit coupling, in PySCF, 3 runs (2 to 5 atoms): 16 to 1,015 s each on 4 vCPUs (AMD EPYC).", "CCSD(T) in a quadruple-zeta basis, in PySCF, 6 runs (2 to 3 atoms): 8 to 214 s each on 4 vCPUs (AMD EPYC)."]}